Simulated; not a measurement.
{"formula": "Na4MnGe2Se6", "space_group": "C2", "property": "relaxed structure and formation energy", "method": {"name": "r²SCAN", "program": "dft", "known_error": "On compounds other than oxides and halides in our tests, it missed measured formation enthalpies by 0.06 eV per atom and volumes by 1.6% on average. Its competing phases and elements may have used any of our builds. Put on one zero, their energies agreed within 0.13 meV per atom in nine of ten, but about one magnetic run in fifty ended in another state."}, "notes": ["A learned potential took the relaxation's first steps, and DFT finished it. No distortion of lower symmetry was looked for, except any that an order of spins or orbitals brings, so the crystal may be unstable against one.", "The hull is built from a list of measured and predicted phases of these elements, in the same method. Most of those were relaxed by a learned potential and then loosely by DFT, which in a few left the potential's cell as it was.", "In our tests the cohesive energies of 22 transition metals missed by 0.4 eV per atom on average, and a compound carries its elements' errors in proportion.", "A label such as Na1 counts that element's sites, in the structure's order.", "Our list of phases has no other structure of this formula, so none was compared.", "Its gap is called direct or indirect in the zone of the magnetic cell, which is twice as large as the crystal's primitive cell and folds its bands.", "r²SCAN can choose the wrong magnetic order, or give one to a crystal that really has none."], "caution": "Some of these results are doubtful; see the notes after them.", "structure": {"cell": {"a": 7.733, "b": 11.965, "c": 7.097, "beta": 106.82}, "sites": [["Na", "2a", 0, 0, 0], ["Na", "2a", 0, 0.3099, 0], ["Na", "2a", 0, 0.6755, 0], ["Na", "2b", 0, 0.8466, 0.5], ["Mn", "2b", 0, 0.4846, 0.5], ["Ge", "4c", 0.1629, 0.1617, 0.5562], ["Se", "4c", 0.2246, 0.5037, 0.2511], ["Se", "4c", 0.2282, 0.65, 0.7205], ["Se", "4c", 0.2316, 0.3322, 0.734]], "relaxed_in": "r²SCAN", "before_relaxation": {"source": "a guess, made by putting other elements into another crystal's structure, and relaxing or resizing it with learned potentials", "space_group": "C2", "cell": {"a": 7.755, "b": 11.998, "c": 7.125, "beta": 106.83}, "sites": [["Na", "2a", 0, 0, 0], ["Na", "2a", 0, 0.3158, 0], ["Na", "2a", 0, 0.6712, 0], ["Na", "2b", 0, 0.8442, 0.5], ["Mn", "2b", 0, 0.4845, 0.5], ["Ge", "4c", 0.1621, 0.1624, 0.5549], ["Se", "4c", 0.226, 0.5033, 0.2563], ["Se", "4c", 0.2293, 0.6508, 0.7207], ["Se", "4c", 0.2319, 0.3318, 0.7342]]}}, "values": {"formation_energy_eV_per_atom": -0.957, "energy_above_hull_meV_per_atom": 2, "cohesive_energy_eV_per_atom": 3.3, "band_gap_eV": 1.97, "gap_is_direct": false, "least_direct_gap_eV": 1.98, "density_g_per_cm3": 4.05, "volume_Å3_per_atom": 24.18, "magnetic_order": "antiferromagnetic", "kind_of_order_is_decided_in_this_method": true, "net_moment_μB_per_formula_unit": 0.0, "dimensions_of_bonding": 3, "is_polar": true, "nearest_neighbours_Å": {"Ge–Se": 2.35, "Mn–Se": 2.75, "Na–Se": 2.94}, "neighbours": {"Na1": "6 Se (2 at 3.03, 2 at 3.10 and 2 at 3.15 Å) [NaSe₆ octahedron, angles 77 to 107°]", "Na2": "6 Se (2 at 2.97, 2 at 3.10 and 2 at 3.13 Å) [NaSe₆ octahedron, angles 84 to 104°]", "Na3": "6 Se (2 at 2.94, 2 at 3.02 and 2 at 3.03 Å) [NaSe₆ octahedron, angles 83 to 103°]", "Na4": "6 Se (2 at 3.00, 2 at 3.02 and 2 at 3.08 Å) [NaSe₆ octahedron, angles 81 to 102°]", "Mn": "6 Se (2 at 2.75, 2 at 2.81 and 2 at 2.82 Å) [MnSe₆ octahedron, angles 84 to 97°]", "Ge": "3 Se (2 at 2.35 and 1 at 2.38 Å) and 1 Ge at 2.41 Å [GeSe₃, with angles of 106, 113 and 115°]", "Se1, Se2 and Se3": "1 Ge at 2.35 to 2.38 Å, 1 Mn at 2.75 to 2.82 Å and 4 Na at 2.94 to 3.15 Å"}, "shortest_distances_of_other_pairs_Å": {"Na–Ge": 3.46, "Mn–Ge": 3.47, "Na–Na": 3.71}, "lowest_mixture_of_other_formulas": [{"formula": "Na4Ge2Se5", "space_group": "P-1", "share_of_atoms": 0.846, "formation_energy_eV_per_atom": -0.962, "structure_is_from": "the Materials Project"}, {"formula": "MnSe", "space_group": "F-43m", "share_of_atoms": 0.154, "formation_energy_eV_per_atom": -0.94, "structure_is_from": "the Materials Project"}], "energy_above_that_mixture_meV_per_atom": 2}, "measured": ["Measured on Na8Mn2(Ge2Se6)2 (monoclinic): band gap 1.95 eV.", "Measured on Na8Mn2(Ge2Se6)2 (monoclinic): density 4.061 g/cm³ (220 K, from X-ray cell).", "Measured on Na8Mn2(Ge2Se6)2 (monoclinic): density 4.061 g/cm³ (220 K, calculated from X-ray cell)."], "notes_on_the_results": {"notes": ["Through their 6 Se, Na1 and Na2 each share edges with 8 Na and 2 Mn, and corners with 2 Na (Na–Se–Na 167 to 174°), 2 Mn and 6 Ge. Through its 6 Se, Na3 shares edges with 8 Na, 2 Mn and 2 Ge, and corners with 2 Na (Na–Se–Na 172°), 2 Mn and 2 Ge. Through its 6 Se, Na4 shares edges with 6 Na, 3 Mn and 2 Ge, and corners with 6 Na (Na–Se–Na 167 to 174°) and 2 Ge. Through its 6 Se, Mn shares edges with 9 Na and 2 Ge, and corners with 6 Na and 2 Ge. Through its 3 Se, Ge shares edges with 2 Na and 1 Mn, and corners with 8 Na and 1 Mn.", "The formation energy is relative to bcc Na, antiferromagnetic δ-Mn (lower in r²SCAN than its usual form), diamond Ge and trigonal Se.", "The MnSe in the mixture lies 40 meV per atom below its usual form, which is in space group Fm-3m (COD 1541251).", "The relaxed crystal is itself among the listed phases, one built by analogy with a form of Na₄MgGe₂Se₆.", "The spins lie 7.1 Å or more apart and hardly couple, so they would be paramagnetic at all but the lowest temperatures.", "Without a U, the gap in r²SCAN of a compound with moments on an open d shell can be several times too narrow."]}, "run_times": {"relaxation_and_ground_state": ["The learned potential PET-OMat, first guess at the structure, which DFT may not use (13 atoms): 12 s on 4 vCPUs (AMD EPYC).", "r²SCAN single point, 6 runs (13 atoms, spin-polarised): from 11 s (36 k-points, light settings) to 35 s (30 k-points) on 4 vCPUs, summing to 2.2 min.", "r²SCAN single point, 9 runs (spin-polarised): from 8 s (26 atoms, 15 k-points, light settings) to 2.9 min (26 atoms, 96 k-points) on 16 vCPUs, summing to 6.5 min.", "r²SCAN relaxation (13 atoms, 30 k-points, spin-polarised, 6 steps): 21 s on 16 vCPUs (Intel Xeon).", "r²SCAN single point with band energies, 3 runs (26 atoms, 96 k-points, spin-polarised): from 2.7 min (bands at 15 k-points) to 4.2 min (bands at 48 k-points) on 16 vCPUs (Intel Xeon), summing to 11 min.", "Together these used 4.8 vCPU-hours."]}}